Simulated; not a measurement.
{"formula": "ScNi5Si2", "space_group": "Immm", "property": "Bader charges", "method": {"name": "r²SCAN, with Bader's analysis of the density", "program": "our DFT code", "known_error": "In our tests on over 100 crystals, our DFT code's and VASP's mean charges of an element differed by 0.01 e in the median, and by about 0.3 e at most, in perchlorates, where our DFT code's match a calculation with all the electrons."}, "notes": ["Sites are numbered by element in the order of the structure's list, and are given only where an element's atoms differ by 0.05 e or more.", "A Bader charge is not an oxidation state: in a salt it's usually smaller, and in an alloy it also counts how the atoms share the space.", "Our own script averages the atoms' charges, and gives any maximum of the density on a bond between two like atoms of a non-metal or metalloid to those atoms.", "Electrons between the atoms, as in an electride, count as an atom's unless the density has a maximum there."], "values": {"mean_charges_e": {"Sc": 1.64, "Ni": -0.43, "Si": 0.25}, "charges_of_unlike_sites_e": {"Ni1": -0.33, "Ni2": -0.46}, "mean_basin_volumes_Å3": {"Sc": 10.9, "Ni": 12.9, "Si": 12.2}}, "structure": {"cell": {"a": 3.433, "b": 6.529, "c": 8.88}, "sites": [["Sc", "2a", 0, 0, 0], ["Ni", "2d", 0.5, 0, 0.5], ["Ni", "8l", 0, 0.1907, 0.3546], ["Si", "4j", 0.5, 0, 0.2491]], "relaxed_in": "r²SCAN", "starting_structure": "a calculated one from the Alexandria database"}, "ground_state": {"method": "r²SCAN", "program": "our DFT code", "energy_above_hull_meV_per_atom": 75, "magnetic_order": "none"}, "run_times": {"this_property": ["Our DFT code, r²SCAN single point with Bader charges (8 atoms, 864 k-points): 44 s on 4 vCPUs (AMD EPYC)."]}}